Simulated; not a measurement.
{"step": "CH2CC* → CHCC* + H*", "face": "CoSi(100)", "about": "Part of a network of reactions for the thermal atomic layer deposition of CoSi on itself. The slab was cut from the crystal at rev-vdW-DF2's lattice (a = 4.419 Å), and is 7.5 Å thick, with its lowest 50% of atoms held and Co and Si outermost. In rev-vdW-DF2 it had the lowest surface energy, by only 1 to 3%, of 29 endings of 6 low-index faces that aren't polar, each in its smallest cell, at chemical potentials midway between those of the film's equilibria with its two neighbouring solids. In rev-vdW-DF2's tests of this slab with Cl, CO and an adatom, a finer k-mesh than the energies' moved an energy of adsorption by up to 0.008 eV (0.5%), a wider cell (where the site was the same) by 0.005 eV (0.3%), and more held layers by 0.01 eV (0.7%), where the percentages are of those energies' mean size. The clean slab has no moment in rev-vdW-DF2, but r²SCAN+rVV10 has a magnetic state that is 20 meV an atom lower, which isn't used.", "method": "Plane-wave PAW DFT in our DFT code. rev-vdW-DF2 made the structures and vibrations, from starts that learned potentials proposed, and r²SCAN+rVV10, optB88-vdW and RPBE are single points on those structures. optB88-vdW is close kin to rev-vdW-DF2, so their agreement shows little, and RPBE has no dispersion, so it binds large fragments too weakly. A star marks what is adsorbed. Each fragment is alone in its cell on a clean face, where a film that grows is crowded and rough. Energies are electronic, with no zero-point energy unless they say so. The slab is Co48Si48, with its lowest 48 atoms held, in a cell of 1.17 nm² by 22.5 Å, with a dipole correction. Its k-mesh is 2×2 shifted for structures and 3×3 for energies, which are extrapolated from a Gaussian smearing of 0.2 eV. Each energy had a search for lower electronic states. rev-vdW-DF2's also tested for a magnet, and the other methods have spin only where it found one. Wavenumbers are with the slab held still, so by the reduced mass the stretch of a bond to one of its atoms is too low, by up to about half where that atom is much the lighter. Reactants and products are each at their lowest found, and apart, from runs that aren't among those timed here. Atoms count as bonded within 1.22 times the sum of their covalent radii plus 0.1 Å, and hollows of different stacking aren't told apart.", "search": "The learned potential PET-MAD began 18 scans and 40 guesses with the bonds half made, and refined the lowest, which it also tried at 24 other places. Another learned potential climbed from 32 copies of the lowest tops. DFT tried 2 of the lowest paths, and a lower one may exist. Moves between sites and conformers are taken to be faster than the step. One calculator jumped between all these structures, which is the likely cause of any warning on its trajectory's energy.", "known_errors": ["Against 15 barriers of small molecules on Ru, Rh, Ir and NiAl, derived from measurements (three are those of functionals that match molecular beams, one of them RPBE), the mean absolute error was 0.41 eV (46% of the mean size) in rev-vdW-DF2, 0.50 (55%) in r²SCAN+rVV10, 0.35 (39%) in optB88-vdW and 0.16 (18%) in RPBE. On average rev-vdW-DF2 put the 7 from the gas 0.56 eV (77%) too low, the 5 splittings on the surface 0.29 eV (31%) too low and the 3 recombinations 0.28 eV (22%) too high. In rev-vdW-DF2, 29 differences between them of over 0.2 eV (0.87 on average) were 58% off, and 86% had the right sign. So rev-vdW-DF2 missed our pass mark (0.2 eV and 25%, with differences under 50% off and 85% right in sign). RPBE met it. Trends between faces are barely tested. No measured case had a halogen, a precursor or a large ligand, or was on Mo or a silicide.", "A random 162 steps were searched again on PET-MAD alone, about three times as hard and from another seed. In rev-vdW-DF2 its top was over 0.1 eV lower (about 14% of a typical barrier) in 24, and that much higher in 11. Only 10 of the lower ones were converged saddles that lead to the products, and those were at most 0.5 eV lower.", "As a test of the program alone, VASP made r²SCAN+rVV10 single points on the same structures for 1099 steps of smaller fragments without spin. Its barriers differed from our DFT code's by a mean 0.004 eV (0.6% of their mean size), and by at most 0.03."], "outcome": "The top is a saddle that was converged on DFT's forces, with a negative curvature along its mode. DFT relaxations from its two sides gave the structures before and after it. Those could stop at 0.05 eV/Å, so either may be a shelf and no true minimum.", "top_above_the_reactants_eV": {"rev-vdW-DF2": 0.79, "r²SCAN+rVV10": 0.87, "optB88-vdW": 0.85, "RPBE": 0.99, "range": "0.20 eV, 23% of their mean size (0.08 eV without RPBE)"}, "reaction_energy_eV": {"rev-vdW-DF2": 0.18, "r²SCAN+rVV10": 0.23, "optB88-vdW": 0.18, "RPBE": 0.35, "range": "0.17 eV, 72% of their mean size (0.05 eV without RPBE)", "signs": "agree"}, "rates": {"about": "By transition-state theory, at kT/h over the highest in free energy of the top and the two sides, with no tunnelling, diffusion or count of equivalent paths. Where two fragments meet, a constant is per site, and is to be multiplied by both coverages. The adsorbate's atoms vibrate harmonically on a rigid slab, with imaginary modes and those under 50 cm⁻¹ raised to that, which understates the entropy of what is loosely bound.", "°C": [200, 300, 400], "forward": {"rev-vdW-DF2_zero_point_change_to_the_top_eV": -0.12, "rev-vdW-DF2_prefactor_over_the_top_at_300_°C_per_s": "2.0e+12", "log10_rate_constant_per_s": {"rev-vdW-DF2": [5.1, 6.4, 7.3], "r²SCAN+rVV10": [4.2, 5.6, 6.7], "optB88-vdW": [4.5, 5.9, 6.8], "RPBE": [2.9, 4.6, 5.8], "range": [2.2, 1.8, 1.5], "range_without_RPBE": [0.9, 0.8, 0.6]}}, "backward": {"rev-vdW-DF2_zero_point_change_to_the_top_eV": -0.01, "rev-vdW-DF2_prefactor_over_the_top_at_300_°C_per_s": "8.4e+12", "log10_rate_constant_per_s": {"rev-vdW-DF2": [6.4, 7.6, 8.4], "r²SCAN+rVV10": [6.2, 7.4, 8.3], "optB88-vdW": [5.9, 7.2, 8.0], "RPBE": [6.1, 7.4, 8.2], "range": [0.5, 0.4, 0.4], "range_without_RPBE": [0.5, 0.4, 0.4]}}}, "in_rev-vdW-DF2": {"apart": {"CH2CC*": "C to 2 Co and 1 Si; C to 1 Co and 1 Si; C to 1 Co", "CHCC*": "C to 2 Co and 2 Si; C to 2 Co and 1 Si; C to 1 Co and 1 Si", "H*": "H to 1 Co and 1 Si"}, "along_the_path": {"before": {"eV_against_the_top_on_the_structures_mesh": -0.07, "parting_C3–H5_Å": 1.21, "bonded": "C to 2 Co and 2 Si; C to 2 Co and 1 Si; C to 1 Co and 1 Si; H to 1 Co"}, "top": {"eV_against_the_top_on_the_structures_mesh": 0.0, "parting_C3–H5_Å": 1.51, "bonded": "C to 2 Co and 2 Si; C to 2 Co and 1 Si; C to 1 Co and 1 Si; H to 1 Co"}, "after": {"eV_against_the_top_on_the_structures_mesh": -0.49, "parting_C3–H5_Å": 2.5, "bonded": "C to 2 Co and 2 Si; C to 2 Co; C to 1 Co and 1 Si; H to 1 Co and 1 Si"}}, "at_the_top": {"bonds_to_the_slab_Å": {"C1–Si(s)": [1.84, 2.03], "C1–Co(s)": [2.14, 2.19], "C2–Co(s)": [1.97, 1.98], "C2–Si(s)": [2.37], "C3–Si(s)": [1.94], "C3–Co(s)": [2.03], "H5–Co(s)": [1.53]}, "own_bonds_Å": {"C1–C2": 1.4, "C2–C3": 1.44, "C3–H4": 1.1}, "bader_charge_e": -2.15, "bader_charges_e": {"C1": -1.26, "C2": -0.34, "C3": -0.61, "H4": 0.08, "H5": -0.03}, "work_function_eV": {"clean": 4.79, "with_it": 4.48}, "d_band_centre_of_the_bonded_atoms_when_clean_eV": -1.15, "largest_move_of_a_slab_atom_Å": 0.38, "wavenumbers_cm-1": "729i 265 326 384 406 483 509 551 595 890 984 1049 1434 1874 3005", "structure_Å": "C1 0.00 0.00 0.68; C2 -0.98 -0.97 0.91; C3 -1.96 -1.82 1.53; H4 -2.03 -1.97 2.62; H5 -1.43 -3.23 1.39; Co(s) -1.57 -0.24 -0.84; Si(s) 0.60 -1.20 -0.84; Si(s) -0.04 1.77 0.18; Co(s) 2.00 0.38 0.01; Co(s) -0.95 -2.73 0.03; Si(s) -3.33 -1.61 0.18"}}, "run_times": ["a search for a fragment's poses with the learned potential PET-MAD (101 atoms): 497 s on 16 vCPUs (AMD EPYC).", "a search for a step's saddles with the learned potential PET-MAD (101 atoms): 640 s on 16 vCPUs (AMD EPYC).", "rev-vdW-DF2 search for a saddle and its ends in our DFT code, with the learned potential PET-MAD choosing the steps (101 atoms): 393 s on 16 vCPUs (AMD EPYC).", "rev-vdW-DF2 relaxation of a slab in our DFT code (96 atoms): 26 s on 16 vCPUs (AMD EPYC).", "rev-vdW-DF2 single point on a slab in our DFT code, with a search for lower electronic states, 3 runs (96 to 101 atoms): 20 to 523 s each on 16 vCPUs (AMD EPYC).", "r²SCAN+rVV10 single point on a slab in our DFT code, with a search for lower electronic states, 2 runs (96 to 101 atoms): 140 to 174 s each on 16 vCPUs (AMD EPYC).", "optB88-vdW single point on a slab in our DFT code, with a search for lower electronic states, 2 runs (96 to 101 atoms): 38 to 57 s each on 16 vCPUs (AMD EPYC).", "RPBE single point on a slab in our DFT code, with a search for lower electronic states, 2 runs (96 to 101 atoms): 33 to 74 s each on 16 vCPUs (AMD EPYC).", "searches for saddles and their ends with a learned potential, and not DFT (101 atoms): 7 s on one shared H100.", "rev-vdW-DF2 force constants of an adsorbate by finite differences in our DFT code (101 atoms): 438 s on 16 vCPUs (AMD EPYC)."]}